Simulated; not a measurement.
{"case": "H as an interstitial at the interface of GeO₂ on Ge(001)", "method": "The results below are calculated by density functional theory, and not measured. Each follows the name of its functional. The learned potential PET-MAD relaxed 324 starting structures. From its lowest, the roomiest holes and displacements of the best, r²SCAN in our DFT code (PAW, 500 eV, Gaussian smearing of 0.1 eV) relaxed 39 to 0.02 eV/Å on a shifted 3×3 k-mesh, and gave the listed sites' values on 5×5. The slab has a dipole correction. Its two ends are held, at the distance that PET-MAD's relaxation or else the clean cell gave, unless r²SCAN's stress across it was over 0.3 GPa and so reset that. HSE06, also in our DFT code, ran on the whole cell at r²SCAN's structures. Its value is its difference from r²SCAN on 2×2, added to r²SCAN's. Taking that on 2×2 with another shift instead moves the energies and shifts that are given by up to 0.02 eV. A site has spin only where a moment is given, but HSE06 also allows it on the others that have no wide gap. Nothing has spin–orbit coupling.", "check_against_measurements": "This method failed its check against measurements: at Si/SiO₂, r²SCAN missed six segregation energies from silicon's interior by 0.46 eV (root mean square), binding all five donors and acceptors 0.4 to 0.5 eV too weakly, and HSE06 did no better. Four energies that involve the oxide's interior put the dopant 2.5 to 4.6 eV too high there, and five potential steps missed measured changes in the band offset, mostly at unknown densities of dopant, by 1.06 eV, against 0.64 eV for guessing no change. No measurement tested the offsets themselves, which site is lowest, or any interface but SiO₂ on Si and on SiC.", "numerical_checks": "In 13 cases at insulators, r²SCAN single points in VASP came within 0.06 eV of our DFT code's for one segregation energy each and any shift, and a finer k-mesh moved those by up to 0.03 eV. A longer search found one lower site for that energy, of N by 0.18 eV, and a form of Se in Si that only a dense sheet can take.", "limits": "This is one ordered interface at 0 K, with one dopant atom in each cell. It has no steps, dislocations, vacancies, clusters or second phases, which can dominate a real sample, and nothing tests whether so much of the dopant would dissolve.", "interface": "Calculated figures here are r²SCAN's, unless another method is named. The slab has 30 Å of Ge(001), at r²SCAN's lattice constant (a = 5.676 Å), under 17 Å of GeO₂. The oxide is one small network of GeO₄ tetrahedra, of about 3.6 g/cm³ on average, which stands in for the glass but repeats with the cell. The middle of its widest cage is about 2.9 Å from the nearest atom. No bond dangles, and hydrogen closes both outer faces. The cell has four Ge atoms that bond both to O and to the semiconductor, with which they are counted. They lie in one plane, and each has two O neighbours. Two O atoms each bridge two of them. It is from 96 networks that were annealed by switching bonds under a model of springs. Of the denser ones, the learned potential PET-MAD picked and annealed four of low energy, and r²SCAN's energies chose among those. A real interface has many local structures, and this is only one. It was relaxed in r²SCAN with its top free, and its outer atoms at both ends are held from then on. Two dozen coolings of 3 ps with PET-MAD, which began at 700 to 1900 K, all returned to it.", "definitions": "The segregation energy is that of the cell with H on the lowest site found at the interface, less that with it on the lowest found in one side's interior, both as an interstitial. It is negative where the dopant prefers the interface, which reaches from about 2.7 Å under the boundary to 3.5 Å over it. The boundary is the height at which Ge, below, meets GeO₂. The energies in sites count from that lowest site at the interface. Every cell is neutral and has one dopant, so in an interior too the dopants form a sheet. Its carriers can pass to the other side, 1 to 2 nm away, so that reference isn't a bulk crystal's at a set Fermi level. The shift, or potential step, is the rise that the dopant gives to the bands of GeO₂ against those of Ge, from the electrostatic potential at each side's deep atoms. H was also tried in place of Ge or O, with DFT only where the potential put that near the lowest. Sites that replace different atoms are compared at the chemical potentials that the crystals Ge and GeO₂ set, which is the oxygen-poor limit, with silica or germania in the quartz form.", "warnings": ["There is no value at a lower density, so how far the results are from a lone dopant's is untested.", "Some of these results are doubtful; see the notes after them."], "dopant_density_in_1e14_per_cm2": 1.55, "segregation_energy_eV": {"from the interior of Ge": {"r2SCAN": -0.95, "HSE06": -1.09}, "from the interior of GeO₂": {"r2SCAN": null, "HSE06": null}}, "potential_step_eV": {"r2SCAN": -0.84, "HSE06": -0.88}, "lowest_site_at_the_interface": {"relaxed_in": "r2SCAN", "place": "the interface", "sort": "as an interstitial", "height_over_the_boundary_A": 2.1, "neighbours": "1 O at 0.98 Å", "largest_move_of_another_atom_A": 0.7, "moment_muB": {"r2SCAN": 1.0}}, "partition_energy_eV": {"inside GeO₂ less inside Ge": {"r2SCAN": null, "HSE06": null}}, "sites": [{"relaxed_in": "r2SCAN", "place": "the interior of Ge", "sort": "as an interstitial", "height_over_the_boundary_A": -14.0, "neighbours": "2 Ge at 1.68 Å", "counts_as_the_interface": false, "energy_eV": {"r2SCAN": 0.95, "HSE06": 1.09}}, {"relaxed_in": "r2SCAN", "place": "the interior of Ge", "sort": "as an interstitial", "height_over_the_boundary_A": -13.0, "neighbours": "1 Ge at 1.63 Å", "moment_muB": {"r2SCAN": 0.8}, "counts_as_the_interface": false, "energy_eV": {"r2SCAN": 1.06}}, {"relaxed_in": "r2SCAN", "place": "the interface", "sort": "as an interstitial", "height_over_the_boundary_A": 0.8, "neighbours": "1 O at 0.99 Å", "largest_move_of_another_atom_A": 0.7, "moment_muB": {"r2SCAN": 1.0}, "counts_as_the_interface": true, "energy_eV": {"r2SCAN": 0.01, "HSE06": 0.08}, "potential_step_eV": {"r2SCAN": -0.34, "HSE06": -0.36}}, {"relaxed_in": "r2SCAN", "place": "the interface", "sort": "as an interstitial", "height_over_the_boundary_A": 1.0, "neighbours": "1 O at 0.98 Å", "counts_as_the_interface": true, "energy_eV": {"r2SCAN": 0.17}, "potential_step_eV": {"r2SCAN": -1.05}}, {"relaxed_in": "r2SCAN", "place": "the interface", "sort": "as an interstitial", "height_over_the_boundary_A": 1.2, "neighbours": "1 O at 0.98 Å", "moment_muB": {"r2SCAN": 1.0}, "counts_as_the_interface": true, "energy_eV": {"r2SCAN": 0.16}, "potential_step_eV": {"r2SCAN": -0.72}}, {"relaxed_in": "r2SCAN", "place": "the interface", "sort": "as an interstitial", "height_over_the_boundary_A": 2.1, "neighbours": "1 O at 0.98 Å", "largest_move_of_another_atom_A": 0.7, "moment_muB": {"r2SCAN": 1.0}, "counts_as_the_interface": true, "energy_eV": {"r2SCAN": 0.0, "HSE06": 0.0}, "potential_step_eV": {"r2SCAN": -0.84, "HSE06": -0.88}}, {"relaxed_in": "r2SCAN", "place": "the interior of GeO₂", "sort": "as an interstitial", "height_over_the_boundary_A": 7.2, "neighbours": "1 O at 0.98 Å", "counts_as_the_interface": false, "energy_eV": {"r2SCAN": 0.67}, "raises_the_upper_ends_levels_against_the_lowers_by_eV": {"r2SCAN": -1.29}}, {"relaxed_in": "r2SCAN", "place": "the interior of GeO₂", "sort": "as an interstitial", "height_over_the_boundary_A": 8.4, "neighbours": "1 O at 0.99 Å", "counts_as_the_interface": false, "energy_eV": {"r2SCAN": 0.72}, "raises_the_upper_ends_levels_against_the_lowers_by_eV": {"r2SCAN": -1.4}}], "change_in_an_electrons_potential_energy": {"about": "In r²SCAN, with the dopant on that lowest site: the median over the other atoms in slices of 4 Å, against the deep atoms of Ge.", "height_over_the_boundary_A": [-30, -26, -22, -18, -14, -10, -6, -2, 2, 6, 10, 14, 16], "eV": [0.0, 0.0, 0.0, 0.0, 0.0, 0.0, -0.02, -0.04, -0.71, -0.82, -0.84, -0.83, -0.83]}, "why_null": ["For r²SCAN's segregation energy from GeO₂, HSE06's segregation energy from GeO₂, r²SCAN's partition energy and HSE06's partition energy: inside GeO₂ the dopant trades charge with Ge, so that its energy there is largely that of charging the slab, and depends on its depth."], "structures": {"about": "Cartesian positions in Å, both relaxed in r²SCAN. The doped one has the lowest site at the interface, and began from PET-MAD's relaxed structure. Atoms count from 1.", "cell": [[8.0271, 0.0, 0.0], [0.0, 8.0271, 0.0], [0.0, 0.0, 61.9253]], "boundary_z": 37.73, "held_atoms": [81, 82, 83, 84, 85, 86, 87, 88, 89, 90, 91, 92, 93, 94, 95, 96, 104, 108, 113, 118, 119, 120, 121, 123, 129, 133, 139, 144], "clean": ["Ge 3.876 1.667 37.142", "Ge 4.126 6.406 37.097", "Ge 8.001 2.285 37.131", "Ge 0.034 5.613 37.296", "Ge 5.948 2.057 35.851", "Ge 6.129 6.059 35.801", "Ge 1.938 1.941 35.719", "Ge 2.028 5.996 35.889", "Ge 5.991 4.042 34.399", "Ge 6.077 0.048 34.403", "Ge 1.945 7.948 34.366", "Ge 2.034 4.014 34.407", "Ge 4.010 4.025 32.954", "Ge 4.020 8.002 33.017", "Ge 8.015 0.002 32.912", "Ge 0.000 4.018 33.002", "Ge 4.016 1.987 31.580", "Ge 4.012 6.030 31.547", "Ge 0.015 2.031 31.545", "Ge 8.003 6.001 31.542", "Ge 6.019 2.004 30.143", "Ge 6.008 6.009 30.115", "Ge 2.022 2.011 30.133", "Ge 1.997 6.024 30.135", "Ge 6.009 4.001 28.705", "Ge 6.021 8.028 28.713", "Ge 2.003 0.003 28.713", "Ge 2.014 4.017 28.712", "Ge 4.010 4.012 27.280", "Ge 4.012 0.000 27.293", "Ge -0.001 0.002 27.289", "Ge 0.000 4.008 27.296", "Ge 4.009 2.003 25.865", "Ge 4.014 6.023 25.867", "Ge -0.001 2.007 25.868", "Ge -0.001 6.017 25.874", "Ge 6.018 2.006 24.447", "Ge 6.022 6.020 24.448", "Ge 2.004 2.004 24.444", "Ge 2.005 6.019 24.449", "Ge 6.019 4.013 23.027", "Ge 6.021 8.027 23.026", "Ge 2.004 8.024 23.025", "Ge 2.006 4.013 23.026", "Ge 4.013 4.013 21.605", "Ge 4.013 8.025 21.606", "Ge -0.001 8.026 21.603", "Ge -0.001 4.013 21.605", "Ge 4.013 2.006 20.185", "Ge 4.013 6.020 20.183", "Ge -0.001 2.007 20.183", "Ge 8.026 6.019 20.183", "Ge 6.019 2.006 18.763", "Ge 6.019 6.019 18.762", "Ge 2.006 2.006 18.763", "Ge 2.006 6.020 18.762", "Ge 6.019 4.013 17.341", "Ge 6.020 8.027 17.341", "Ge 2.006 8.027 17.341", "Ge 2.006 4.013 17.341", "Ge 4.013 4.013 15.920", "Ge 4.013 8.027 15.920", "Ge -0.001 8.027 15.920", "Ge -0.001 4.013 15.921", "Ge 4.013 2.006 14.499", "Ge 4.013 6.020 14.500", "Ge 0.000 2.006 14.500", "Ge 0.000 6.020 14.500", "Ge 6.020 2.007 13.079", "Ge 6.020 6.020 13.079", "Ge 2.006 2.006 13.079", "Ge 2.006 6.020 13.079", "Ge 6.020 4.013 11.660", "Ge 6.020 8.027 11.660", "Ge 2.006 8.027 11.660", "Ge 2.006 4.013 11.660", "Ge 4.013 4.014 10.243", "Ge 4.013 8.027 10.243", "Ge 0.000 8.027 10.243", "Ge 0.000 4.014 10.243", "Ge 4.014 2.007 8.832", "Ge 4.014 6.020 8.832", "Ge 0.000 2.007 8.832", "Ge 0.000 6.020 8.832", "Ge 6.020 2.007 7.413", "Ge 6.020 6.020 7.413", "Ge 2.007 2.007 7.413", "Ge 2.007 6.020 7.413", "H 6.020 0.818 6.450", "H 6.020 3.196 6.450", "H 6.020 7.209 6.450", "H 6.020 4.831 6.450", "H 2.007 3.196 6.450", "H 2.007 0.818 6.450", "H 2.007 4.831 6.450", "H 2.007 7.209 6.450", "Ge 7.609 3.273 45.441", "Ge 7.651 6.849 49.259", "Ge 2.911 5.991 44.554", "Ge 0.466 4.006 48.285", "Ge 5.401 6.855 42.627", "Ge 3.297 4.952 49.838", "Ge 0.066 1.557 40.269", "Ge 3.054 3.064 53.913", "Ge 3.123 2.683 40.228", "Ge 0.782 6.549 40.362", "Ge 4.555 3.176 44.752", "Ge 0.367 4.806 53.987", "Ge 4.250 2.291 51.121", "Ge 4.688 7.816 49.187", "Ge 3.561 0.571 46.463", "Ge 5.453 1.869 42.007", "Ge 6.067 2.461 53.647", "Ge 3.937 5.746 40.140", "Ge 0.491 1.130 47.338", "Ge 0.096 5.277 43.200", "Ge 1.565 6.677 51.797", "H 2.090 7.804 52.651", "H 7.842 5.519 55.205", "H 6.179 1.213 54.505", "H 2.640 1.928 54.836", "O 0.214 0.012 41.078", "O 2.084 4.485 54.239", "O 0.081 3.915 37.808", "O 5.901 0.467 42.928", "O 3.892 6.291 48.899", "O 3.800 0.832 50.270", "O 2.076 4.175 48.887", "O 4.747 3.518 54.183", "O 7.968 1.583 45.735", "O 0.983 7.268 50.255", "O 1.238 6.215 44.125", "O 2.914 2.523 52.240", "O 0.085 3.632 43.806", "O 3.264 4.327 44.952", "O 0.445 5.264 41.492", "O 4.891 0.520 47.606", "O 5.910 3.576 45.775", "O 7.617 3.261 53.725", "O 7.942 7.558 47.687", "O 6.222 7.536 49.966", "O 5.136 3.178 43.106", "O 3.247 6.970 45.942", "O 0.230 5.807 52.554", "O 3.607 4.218 40.905", "O 7.422 5.123 49.091", "O 5.304 6.522 40.910", "O 7.964 2.341 48.502", "O 3.911 1.587 45.096", "O 7.930 6.376 38.868", "O 4.044 0.023 37.779", "O 3.775 6.534 43.144", "O 2.827 5.510 51.426", "O 2.232 1.192 47.402", "O 4.482 3.691 50.098", "O 4.445 5.407 38.508", "O 6.523 5.891 43.533", "O 0.478 4.294 46.552", "O 6.700 2.394 40.900", "O 3.469 2.679 38.524", "O 1.435 2.569 40.591", "O 7.966 1.238 38.552", "O 2.489 6.723 40.036", "O 4.019 1.459 41.088", "O 5.752 2.023 51.978"], "doped": ["Ge 3.862 1.654 36.883", "Ge 4.102 6.386 36.816", "Ge 7.937 2.309 36.940", "Ge -0.031 5.698 37.058", "Ge 5.925 2.025 35.588", "Ge 6.096 6.020 35.483", "Ge 1.884 1.929 35.516", "Ge 1.983 5.948 35.615", "Ge 5.943 3.995 34.113", "Ge 6.036 0.024 34.125", "Ge 1.928 7.934 34.137", "Ge 2.014 3.969 34.145", "Ge 3.971 3.957 32.665", "Ge 3.980 7.996 32.750", "Ge 8.001 -0.018 32.667", "Ge -0.026 3.986 32.748", "Ge 3.985 1.946 31.275", "Ge 3.979 5.998 31.304", "Ge -0.006 2.003 31.285", "Ge 7.983 5.977 31.295", "Ge 6.004 1.971 29.872", "Ge 5.982 5.986 29.872", "Ge 1.986 1.980 29.852", "Ge 1.972 5.998 29.880", "Ge 5.990 3.980 28.453", "Ge 6.003 7.994 28.451", "Ge 1.974 -0.031 28.446", "Ge 1.988 3.995 28.450", "Ge 3.991 3.991 27.026", "Ge 3.991 -0.026 27.036", "Ge -0.025 -0.032 27.022", "Ge -0.024 3.990 27.036", "Ge 3.991 1.981 25.613", "Ge 3.996 5.999 25.610", "Ge -0.022 1.984 25.613", "Ge -0.022 5.991 25.606", "Ge 5.999 1.986 24.193", "Ge 6.000 5.998 24.187", "Ge 1.985 1.984 24.192", "Ge 1.988 5.997 24.190", "Ge 6.001 3.992 22.770", "Ge 6.003 8.008 22.771", "Ge 1.988 8.006 22.772", "Ge 1.991 3.991 22.771", "Ge 3.996 3.994 21.350", "Ge 3.997 8.010 21.352", "Ge -0.017 8.010 21.351", "Ge -0.017 3.995 21.352", "Ge 3.999 1.989 19.931", "Ge 3.999 6.004 19.932", "Ge -0.014 1.990 19.932", "Ge 8.013 6.003 19.932", "Ge 6.007 1.993 18.512", "Ge 6.007 6.006 18.513", "Ge 1.993 1.993 18.512", "Ge 1.993 6.006 18.513", "Ge 6.009 4.001 17.093", "Ge 6.010 8.014 17.093", "Ge 1.996 8.014 17.093", "Ge 1.996 4.001 17.093", "Ge 4.004 4.004 15.674", "Ge 4.004 8.017 15.674", "Ge -0.010 8.017 15.673", "Ge -0.010 4.004 15.674", "Ge 4.006 1.998 14.255", "Ge 4.006 6.012 14.255", "Ge -0.007 1.998 14.255", "Ge -0.007 6.011 14.254", "Ge 6.014 2.001 12.836", "Ge 6.014 6.014 12.836", "Ge 2.000 2.001 12.836", "Ge 2.000 6.014 12.836", "Ge 6.016 4.009 11.419", "Ge 6.016 8.022 11.418", "Ge 2.003 8.022 11.418", "Ge 2.003 4.009 11.418", "Ge 4.011 4.013 10.003", "Ge 4.011 8.026 10.003", "Ge -0.003 8.026 10.003", "Ge -0.003 4.013 10.003", "Ge 4.014 2.007 8.594", "Ge 4.014 6.020 8.594", "Ge 0.000 2.007 8.594", "Ge 0.000 6.020 8.594", "Ge 6.020 2.007 7.175", "Ge 6.020 6.020 7.175", "Ge 2.007 2.007 7.175", "Ge 2.007 6.020 7.175", "H 6.020 0.818 6.213", "H 6.020 3.196 6.213", "H 6.020 7.209 6.213", "H 6.020 4.831 6.213", "H 2.007 3.196 6.213", "H 2.007 0.818 6.213", "H 2.007 4.831 6.213", "H 2.007 7.209 6.213", "Ge 7.578 3.278 45.478", "Ge 7.647 6.832 49.272", "Ge 2.948 6.016 44.540", "Ge 0.474 3.977 48.330", "Ge 5.347 6.861 42.521", "Ge 3.308 4.965 49.834", "Ge 0.081 1.647 40.103", "Ge 3.054 3.064 53.913", "Ge 3.160 2.706 39.991", "Ge 0.868 6.623 40.514", "Ge 4.545 3.175 44.672", "Ge 0.367 4.806 53.987", "Ge 4.253 2.304 51.121", "Ge 4.690 7.833 49.183", "Ge 3.619 0.568 46.433", "Ge 5.435 1.905 41.872", "Ge 6.067 2.461 53.647", "Ge 3.932 5.757 39.915", "Ge 0.495 1.097 47.334", "Ge 0.131 5.390 43.363", "Ge 1.563 6.680 51.797", "H 2.090 7.804 52.651", "H 7.842 5.519 55.205", "H 6.179 1.213 54.505", "H 2.640 1.928 54.836", "O 0.357 0.177 41.039", "O 2.084 4.485 54.239", "O -0.010 3.967 37.554", "O 5.853 0.475 42.775", "O 3.879 6.313 48.889", "O 3.801 0.849 50.264", "O 2.102 4.165 48.880", "O 4.747 3.518 54.183", "O 7.929 1.584 45.756", "O 0.976 7.279 50.260", "O 1.229 6.302 44.380", "O 2.914 2.523 52.240", "O 0.084 3.717 43.876", "O 3.252 4.326 44.862", "O 0.805 5.424 41.766", "O 4.912 0.572 47.620", "O 5.870 3.587 45.731", "O 7.617 3.261 53.725", "O 7.928 7.530 47.691", "O 6.212 7.518 49.970", "O 5.123 3.174 43.026", "O 3.509 6.949 45.886", "O 0.230 5.807 52.554", "O 3.681 4.225 40.689", "O 7.443 5.096 49.154", "O 5.279 6.517 40.789", "O 8.015 2.297 48.534", "O 3.910 1.593 45.059", "O 7.717 6.093 39.310", "O 4.003 0.003 37.517", "O 3.722 6.524 43.051", "O 2.826 5.516 51.420", "O 2.236 1.102 47.345", "O 4.498 3.711 50.108", "O 4.531 5.503 38.313", "O 6.505 5.946 43.448", "O 0.429 4.288 46.607", "O 6.727 2.447 40.824", "O 3.603 2.669 38.319", "O 1.450 2.695 40.294", "O 7.867 1.272 38.413", "O 2.450 6.696 39.807", "O 4.005 1.500 40.941", "O 5.753 2.025 51.977", "H 6.806 6.203 39.649"]}, "notes_on_the_results": {"warnings": ["In r²SCAN a site at the interface is only 0.01 eV over the interface's lowest and gives a shift of −0.34 eV, so the shift hangs on which is taken."]}, "run_times": ["r²SCAN relaxation in our DFT code, 10 runs (165 to 166 atoms): 359 to 943 s each on 16 vCPUs (AMD EPYC).", "search of the dopant's sites with the learned potential PET-MAD (165 atoms): 949 s on 16 vCPUs (AMD EPYC).", "r²SCAN relaxation in our DFT code, 36 runs (165 to 166 atoms): 559 to 2,718 s each on 32 vCPUs (AMD EPYC, Intel Xeon).", "r²SCAN single point in our DFT code, 15 runs (2 to 166 atoms): 6 to 629 s each on 16 vCPUs (AMD EPYC).", "r²SCAN single point in our DFT code, 4 runs (166 atoms): 464 to 582 s each on 60 vCPUs (Intel Xeon).", "r²SCAN single point in our DFT code (166 atoms): 404 s on 32 vCPUs (AMD EPYC).", "HSE06 single point in our DFT code, 2 runs (165 atoms): 146 to 147 s each on 32 vCPUs (AMD EPYC).", "HSE06 single point in our DFT code, 6 runs (166 atoms): 248 to 522 s each on 60 vCPUs (Intel Xeon).", "HSE06 single point in our DFT code, 3 runs (165 to 166 atoms): 9,548 to 15,475 s each on 60 vCPUs (Intel Xeon).", "r²SCAN band edges of a bulk crystal in our DFT code, 2 runs (2 atoms): 4 to 6 s each on 16 vCPUs (AMD EPYC).", "HSE06 band edges of a bulk crystal in our DFT code (2 atoms): 6 s on 16 vCPUs (AMD EPYC)."]}